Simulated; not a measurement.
{"formula": "Sc2TiRh3", "space_group": "Cmmm", "property": "electric field gradients and quadrupole couplings", "method": {"name": "r²SCAN", "program": "dft", "known_error": "In our tests on 74 crystals, 83 quadrupole couplings of various elements lay typically 10% from the measured ones, and within 25% four times in five, though small ones can be far off."}, "notes": ["The gradients are for atoms at rest. Vzz is the tensor's principal value of largest size. A coupling is the size of eQVzz/h, for the isotope's tabulated quadrupole moment Q (Stone, IAEA, INDC(NDS)-0833, 2021). A site's number counts its element's sites in the structure's order."], "caution": "Some of these results are doubtful; see the notes after them.", "values": {"sites": {"Sc": {"Vzz_1e21_V_per_m2": -0.6, "asymmetry": 0.96, "Vzz_axis": "along a", "isotope": "45Sc", "quadrupole_coupling_size_MHz": 3.2, "highest_NQR_line_MHz": 0.617}, "Ti": {"Vzz_1e21_V_per_m2": 0.88, "asymmetry": 0.03, "isotope": "49Ti", "quadrupole_coupling_size_MHz": 5.26, "highest_NQR_line_MHz": 1.13}, "Rh1": {"Vzz_1e21_V_per_m2": 2.36, "asymmetry": 0.96}, "Rh2": {"Vzz_1e21_V_per_m2": -0.84, "asymmetry": 0.32}}}, "structure": {"cell": {"a": 4.525, "b": 13.527, "c": 3.132}, "sites": [["Sc", "4i", 0, 0.3335, 0], ["Ti", "2a", 0, 0, 0], ["Rh", "2c", 0.5, 0, 0.5], ["Rh", "4j", 0, 0.1577, 0.5]], "relaxed_in": "r²SCAN", "starting_structure": "a calculated one from the Alexandria database"}, "ground_state": {"method": "r²SCAN", "program": "dft", "energy_above_hull_meV_per_atom": 24, "magnetic_order": "none"}, "notes_on_the_results": {"notes": ["At Ti, Rh1 and Rh2, a coarser mesh of k-points may change the gradient by up to a quarter, or by 0.04 × 10²¹ V/m² where it is small.", "Where the asymmetry is near 1, Vzz's sign and axis say little."]}, "run_times": {"this_property": ["r²SCAN single point with electric field gradients (6 atoms, 3,888 k-points): 21 s on 16 vCPUs (AMD EPYC).", "r²SCAN single point with electric field gradients (6 atoms, 1,920 k-points): 31 s on 4 vCPUs (AMD EPYC).", "Together these used 7.7 vCPU-minutes."]}}